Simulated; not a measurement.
{"formula": "YMg7", "space_group": "P-6m2", "property": "optical response and colour of a metal", "method": {"name": "r²SCAN", "program": "dft", "known_error": "In our tests on 21 metals, its reflectance near 633 nm missed the measured one by 4 percentage points in the median, but by 19 to 28 in copper, TiN and AuAl₂, and in an earlier test by 38 in VN."}, "notes": ["The spectrum is that of independent particles, without local fields or spin–orbit coupling. The free electrons' damping isn't calculated, but taken as 0.1 eV. The transitions between bands are smeared by 0.1 eV, and their lifetimes, which would smooth peaks and dips, are left out.", "A reflectance is a flat surface's at normal incidence, and the colour is that of its mirror reflection in daylight. They and ε are means over polarisations. The film is free-standing and has that mean ε, and the sunlight is AM1.5G. The sphere is far smaller than the wavelength, and a value for a range is a mean over photon energy. The dip is the lowest clear local minimum from 390 to 750 nm, and its place is only rough.", "The lowest plasmon is taken as the first energy at which ε₁ rises through zero with an ε₂ under 2, or under 5 if that zero is sharp. The strongest peak of energy loss can lie far higher. Over 8 eV ε₁ often grazes zero, so the plasmon can be many eV wide, and another zero could have counted. Its energy hasn't been tested against measurement."], "caution": "The crystal's structure or ground state is in some doubt; see the notes after the results.", "values": {"unscreened_plasma_energy_of_free_electrons_eV": 4.55, "least_unscreened_plasma_energy_over_polarisations_eV": 4.29, "polarisation_of_plasmon_and_onset": "none, as they are those of the mean ε", "lowest_plasmon_eV": 11.01, "interband_onset_eV": null, "reflectance_percent": {"450 nm": 68, "550 nm": 78, "633 nm": 81, "650 nm": 81}, "permittivity_at_633_nm": {"ε1": -21, "ε2": 13}, "dip_in_reflectance": {"wavelength_nm": 400, "reflectance_percent": 66}, "interband_ε2": {"0.5 eV": 155, "0.75 eV": 62, "1 eV": 42, "1.25 eV": 37, "1.5 eV": 33, "2 eV": 12, "3 eV": 7.4, "5 eV": 1.7}, "plasmonic_quality_−ε1/ε2_at_633_nm": 1.6, "colour_CIELAB": {"L*": 91, "a*": 0, "b*": 7, "C*": 7}, "sunlight_absorbed_by_an_opaque_piece_percent": 22, "daylight_through_a_10_nm_film_percent": 30, "width_of_hyperbolic_range_eV": 0.0, "absorption_of_a_small_sphere_in_water_um2_per_um3": {"400 to 700 nm": 17, "700 to 1350 nm": 2.5}, "mean_interband_ε2_from_800_to_2500_nm": 54}, "structure": {"cell": {"a": 6.604, "c": 5.146}, "sites": [["Y", "1a", 0, 0, 0], ["Mg", "1d", "1/3", "2/3", 0.5], ["Mg", "3j", 0.5038, 0.4962, 0], ["Mg", "3k", 0.8297, 0.1703, 0.5]], "relaxed_in": "r²SCAN", "starting_structure": "a calculated one from the Materials Project"}, "ground_state": {"method": "r²SCAN", "program": "dft", "energy_above_hull_meV_per_atom": 53, "magnetic_order": "none"}, "notes_on_the_results": {"notes": ["The free electrons' plasma energy is 4.55 eV (4.7 across c and 4.3 along c). With the transitions between bands, the lowest plasmon lies at 11.01 eV, where the mean ε₁ rises through zero and ε₂, with the free electrons' part, is 0.11.", "The mean ε₂ of the transitions between bands is already over 1 at 0.3 eV, the lowest energy that is looked at, so no onset is given. A clear window, in which it stays under 1 just above the plasmon, is looked for only where the plasmon lies under 5 eV.", "The absorption of a small sphere of it in water has no strong, clear peak between 0.5 and 5 eV, but rises to 223 μm² per μm³ by 5 eV. The sphere's plasmon needs ε₁ near −3.5 and a small ε₂.", "From 1.10 eV to 1.30 eV, ε₁ is negative for one polarisation and positive for another. But to count as hyperbolic it has to be larger in size than ε₂ in both, and no such range is 0.05 eV wide. Within that stretch it comes nearest at 1.20 eV, where ε is −38 + 30i across c and 4.2 + 52i along c.", "The remaining notes are on the crystal's structure and ground state.", "Another structure of this formula, one from Alexandria in space group I4/mmm, lies 42 meV per atom below the crystal."]}, "run_times": {"this_property": ["r²SCAN single point with independent-particle optics (8 atoms, 441 k-points, 105 bands, k·p interpolation between the k-points): 1.8 min on 4 vCPUs (Intel Xeon)."]}}